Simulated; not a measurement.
{"formula": "CaCu9Cd2", "space_group": "P4/mbm", "property": "plasma frequency and Fermi velocity", "method": {"name": "r²SCAN", "program": "The DFT code and BoltzTraP2 26.3.1", "known_error": "In our tests on 28 metals, its plasma frequencies missed the measured ones by 13% in the median and were mostly too high, most of all in the magnets Fe and FeSn, at 1.7 and 2.6 times the measured."}, "notes": ["BoltzTraP2 interpolated the bands from 7176 irreducible k-points. The sums over the Fermi surface are at 300 K, without spin–orbit coupling. The plasma frequency is Drude's, unscreened. All electrons are taken to have one mean free path λ, which isn't calculated. Correlations that make electrons heavier are left out."], "structure": {"cell": {"a": 8.316, "c": 5.009}, "sites": [["Ca", "2a", 0, 0, 0], ["Cu", "2c", 0, 0.5, 0.5], ["Cu", "8j", 0.0643, 0.2067, 0.5], ["Cu", "8k", 0.1778, 0.6778, 0.2476], ["Cd", "4g", 0.378, 0.878, 0]], "relaxed_in": "r²SCAN", "starting_structure": "a calculated one from the Materials Project"}, "values": {"plasma_frequency_eV": 5.64, "rms_fermi_velocity_1e5_m_per_s": 6.91, "resistivity_times_mean_free_path_1e-16_ohm_m2": 11.4, "lowest_plasma_frequency_eV": 5.03, "highest_plasma_frequency_eV": 5.91, "resistivity_times_mean_free_path_along_best_axis_1e-16_ohm_m2": 10.6, "resistivity_times_mean_free_path_along_worst_axis_1e-16_ohm_m2": 13.6}, "ground_state": {"method": "r²SCAN", "program": "dft", "energy_above_hull_meV_per_atom": 17, "magnetic_order": "none"}, "notes_on_the_results": {"notes": ["The plasma frequency is 5.91 eV in the ab plane and 5.03 along c, with a root mean square of 5.64. On their own k-mesh, these sums have 0.37 states per eV and atom at the Fermi level.", "The resistivity times λ is 10.6 × 10⁻¹⁶ Ω m² in the ab plane and 13.6 along c, with a harmonic mean of 11.4."]}, "run_times": {"this_property": ["r²SCAN single point with band energies, 38 runs (24 atoms, 128 k-points): from 11 s (bands at 36 k-points) to 3.1 min (bands at 399 k-points) on 16 vCPUs, summing to 54 min.", "BoltzTraP2, band interpolation and Boltzmann transport, 6 runs (24 atoms, 11 bands): from 4 s (36 irreducible k-points) to 55 s (2,670 irreducible k-points) on 4 vCPUs, summing to 94 s.", "BoltzTraP2, band interpolation and Boltzmann transport (24 atoms, 11 bands, 7,176 irreducible k-points): 4.5 min on 32 vCPUs (AMD EPYC).", "Together these used 17 vCPU-hours."]}}